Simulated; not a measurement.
{"formula": "NaSi3BO8", "space_group": "P-1", "property": "relaxed structure and ground state", "method": {"name": "HSEsol", "program": "dft", "in_general": "The crystal is relaxed with density functional theory in a plane-wave PAW code, using HSEsol, a hybrid of PBEsol with a quarter of exact exchange at short range, with spin. DFT starts from a learned potential's guess (PET-MAD or PET-OMat) where that lies near the starting structure, and from the starting structure too where the guess goes far. A few collinear magnetic orders are tried wherever a moment survives, and the relaxation keeps the starting symmetry unless such an order lowers it. All this is at 0 K, for perfectly ordered crystals, without zero-point energy, spin–orbit coupling, a Hubbard U or long-range dispersion forces. Here r²SCAN relaxes each crystal first and searches its magnetic orders. HSEsol then relaxes it again on a coarser k-mesh, and its energy is corrected to the usual mesh by the change that r²SCAN shows between the two. In HSE06, where we tested it, that leaves an error of about 2 meV per atom in an insulator, and up to 20 in a metal. Where both functionals give a crystal no moments and a gap of over 0.15 eV, and r²SCAN shows that the coarser mesh displaces its structure, that is corrected in the same way.", "caveats": ["HSEsol keeps HSE06's screening length, which HSE06's authors chose partly by its agreement with 13 solids' measured band gaps, and this crystal may have been among them."]}, "structure": {"cell": {"a": 6.79, "b": 7.174, "c": 7.417, "alpha": 115.19, "beta": 100.7, "gamma": 107.11}, "sites": [["Na", "2i", 0.1325, 0.2631, 0.2486], ["Si", "2i", 0.2092, 0.8159, 0.1967], ["Si", "2i", 0.3192, 0.8043, 0.6019], ["Si", "2i", 0.3541, 0.5484, 0.8207], ["B", "2i", 0.2217, 0.1737, 0.8526], ["O", "2i", 0.004, 0.1433, 0.8723], ["O", "2i", 0.2035, 0.7097, 0.3505], ["O", "2i", 0.2121, 0.9444, 0.7492], ["O", "2i", 0.2346, 0.651, 0.983], ["O", "2i", 0.2726, 0.2821, 0.732], ["O", "2i", 0.2748, 0.5734, 0.6122], ["O", "2i", 0.3825, 0.3092, 0.0725], ["O", "2i", 0.418, 0.0609, 0.3251]], "relaxed_in": "HSEsol", "starting_structure": "a measured one from the Crystallography Open Database", "before_relaxation": {"space_group": "P-1", "cell": {"a": 6.808, "b": 7.206, "c": 7.439, "alpha": 115.3, "beta": 100.71, "gamma": 106.94}, "sites": [["Na", "2i", 0.133, 0.2657, 0.2507], ["Si", "2i", 0.2097, 0.8155, 0.1962], ["Si", "2i", 0.3203, 0.8046, 0.601], ["Si", "2i", 0.3544, 0.5492, 0.8202], ["B", "2i", 0.2215, 0.1737, 0.8505], ["O", "2i", 0.0037, 0.144, 0.8714], ["O", "2i", 0.206, 0.7088, 0.3492], ["O", "2i", 0.2116, 0.9438, 0.746], ["O", "2i", 0.2336, 0.651, 0.9812], ["O", "2i", 0.2733, 0.2833, 0.7303], ["O", "2i", 0.2757, 0.5744, 0.6118], ["O", "2i", 0.3829, 0.309, 0.0718], ["O", "2i", 0.4171, 0.0601, 0.3241]]}}, "values": {"volume_Å3_per_atom": 11.22, "density_g_per_cm3": 2.8, "formation_energy_eV_per_atom": -2.838, "band_gap_eV": 7.11, "least_direct_gap_eV": 7.22, "magnetic_order": "none"}, "measured": ["Measured at an unlisted temperature: a = 6.808 Å, b = 7.206 Å, c = 7.439 Å, α = 115.30°, β = 100.71° and γ = 106.94° (Fleet, American Mineralogist 77, 76, 1992; COD 9001401). The relaxed volume is 1.0% smaller. In the measured cell, the relaxed fractional coordinates put every atom within 0.03 Å of its measured place."], "notes_on_the_results": {"notes": ["Relaxed NaSi₃BO₈: space group P-1, 26 atoms in the primitive cell, 11.22 Å³ per atom, 2.80 g/cm³", "Neighbours: Na has 7 O (5 at 2.36 to 2.46 and 2 at 2.82 to 2.85 Å) [1 more O at 3.12 Å]. Si1, Si2 and Si3 have 4 O at 1.59 to 1.64 Å [SiO₄ tetrahedron, angles 103 to 115°]. B has 4 O (1 at 1.44, 1 at 1.46 and 2 at 1.47 Å). O1 has 1 B at 1.47 Å, 1 Si at 1.60 Å (B–O–Si 143°) and 2 Na at 2.43 and 2.46 Å. O2 and O8 have 2 Si at 1.61 to 1.62 Å (136 to 146° apart) and 1 Na at 2.82 to 2.85 Å. O3 and O7 have 1 B at 1.46 to 1.47 Å, 1 Si at 1.59 to 1.61 Å (B–O–Si 135 to 140°) and 1 Na at 2.36 to 2.38 Å. O4 has 2 Si at 1.60 and 1.62 Å (159° apart). O5 has 1 B at 1.44 Å and 1 Si at 1.60 Å (B–O–Si 125°). O6 has 2 Si at 1.63 and 1.64 Å (129° apart) and 1 Na at 2.41 Å. The shortest Na–B distance is 2.95 Å, Si–Si 2.95 Å, Na–Si 3.27 Å and Na–Na 3.57 Å.", "Formation energy: −2.838 eV per atom, from bcc Na (space group Im-3m), Si (space group Fd-3m), α-rhombohedral B (space group R-3m) and O₂ molecules.", "Magnetism: no moments.", "r²SCAN had relaxed the crystal to 11.31 Å³ per atom.", "Band gap (HSEsol): 7.11 eV, indirect, from the zone-boundary point k = (0.5, −0.5, 0) to Γ. The least direct gap is 7.22 eV, at Γ. On this structure r²SCAN's gap is 6.04 eV, and its least direct gap is 6.15 eV. Here k is in the reciprocal axes of the conventional cell."]}, "run_times": {"this_calculation": ["The learned potential PET-MAD, first guess at the structure, which DFT may not use (26 atoms): 19 s on 4 vCPUs (Intel Xeon).", "r²SCAN single point, 3 runs (26 atoms): from 11 s (36 k-points, spin-polarised) to 14 s (150 k-points) on 16 vCPUs (Intel Xeon), summing to 37 s.", "r²SCAN single point (26 atoms, 18 k-points): 5 s on 4 vCPUs (AMD EPYC).", "r²SCAN relaxation (26 atoms, 36 k-points, 4 steps): 8 s on 16 vCPUs (Intel Xeon).", "HSEsol relaxation (26 atoms, 18 k-points, 6 steps): 5.8 min on 16 vCPUs (Intel Xeon).", "r²SCAN single point with band energies, 2 runs (26 atoms, 36 k-points): 5 s (bands at 29 k-points) and 11 s (bands at 154 k-points) on 16 vCPUs (AMD EPYC).", "HSEsol single point with band energies (26 atoms, 3×3×3 k-mesh, bands at 1 k-point): 83 s on 16 vCPUs (AMD EPYC).", "Together these used 2.2 vCPU-hours."]}}